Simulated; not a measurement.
{"formula": "Y2IrGa6", "space_group": "C2/m", "property": "plasma frequency and Fermi velocity", "method": {"name": "r²SCAN", "program": "The DFT code and BoltzTraP2 26.3.1", "known_error": "In our tests on 28 metals, its plasma frequencies missed the measured ones by 13% in the median and were mostly too high, most of all in the magnets Fe and FeSn, at 1.7 and 2.6 times the measured."}, "notes": ["BoltzTraP2 interpolated the bands from 1022 irreducible k-points. The sums over the Fermi surface are at 300 K, without spin–orbit coupling. The plasma frequency is Drude's, unscreened. All electrons are taken to have one mean free path λ, which isn't calculated. Correlations that make electrons heavier are left out."], "values": {"plasma_frequency_eV": 3.46, "rms_fermi_velocity_1e5_m_per_s": 4.54, "resistivity_times_mean_free_path_1e-16_ohm_m2": 19.9, "lowest_plasma_frequency_eV": 3.22, "highest_plasma_frequency_eV": 3.88, "resistivity_times_mean_free_path_along_best_axis_1e-16_ohm_m2": 15.7, "resistivity_times_mean_free_path_along_worst_axis_1e-16_ohm_m2": 23.9}, "structure": {"cell": {"a": 10.341, "b": 5.59, "c": 5.794, "beta": 99.06}, "sites": [["Y", "4i", 0.3543, 0, 0.1476], ["Ir", "2a", 0, 0, 0], ["Ga", "4i", 0.1587, 0, 0.7041], ["Ga", "8j", 0.1165, 0.2606, 0.3312]], "relaxed_in": "r²SCAN", "starting_structure": "a calculated one from the Alexandria database"}, "ground_state": {"method": "r²SCAN", "program": "dft", "energy_above_hull_meV_per_atom": 103, "magnetic_order": "none"}, "notes_on_the_results": {"notes": ["The plasma frequency is 3.88 eV at 20° from [101], 3.25 at 12° from [10−1] and 3.22 along b, with a root mean square of 3.46. On their own k-mesh, these sums have 0.41 states per eV and atom at the Fermi level.", "The resistivity times λ is 15.7 × 10⁻¹⁶ Ω m² at 22° from [101], 22.1 at 9° from [10−1] and 23.9 along b, with a harmonic mean of 19.9."]}, "run_times": {"this_property": ["r²SCAN single point with band energies, 5 runs (9 atoms, 300 k-points): from 9 s (bands at 139 k-points) to 22 s (bands at 355 k-points) on 16 vCPUs, summing to 79 s.", "BoltzTraP2, band interpolation and Boltzmann transport, 3 runs (9 atoms, 5 bands): from 3 s (139 irreducible k-points) to 6 s (1,022 irreducible k-points) on 4 vCPUs (AMD EPYC), summing to 13 s.", "Together these used 22 vCPU-minutes."]}}